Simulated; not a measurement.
{"formula": "Ba5P4", "space_group": "Cmce", "property": "Seebeck coefficient against doping and temperature", "of": {"carriers": "holes"}, "method": {"name": "Boltzmann equation at a constant relaxation time, on r²SCAN's bands with spin–orbit coupling and without rVV10", "program": "The DFT code and BoltzTraP2 26.3.1", "known_error": "In our only tests with gaps over 1 eV in r²SCAN, on three oxides and TiCoSb, whose gaps reach 2.2 eV, it fell short of all 14 measured coefficients, typically by a third. Our checks add no k-points between the lines that a note describes, so a value can occasionally be off by several times what they show, above all where many bands cross near an edge, as in a supercell."}, "notes": ["Each mass is that of one parabolic band with as many holes and the same conductivity or Seebeck coefficient. Those are of the holes alone, and count the undoped crystal's own among them.", "While one sign of carrier conducts, the coefficient depends on how the relaxation time changes with energy, and not on its length. The second set of values has scattering in proportion to the density of states, which in doped crystals missed measurements by more, nearly always falling short, and sometimes had the wrong sign.", "Doping only moves the Fermi level in the static crystal's bands, which is crude at 10²¹ per cm³. Phonon drag and polarons are left out, and whether the crystal can be so doped or so heated isn't calculated.", "The remaining notes are on the crystal's structure and ground state.", "The gap in r²SCAN+rVV10 is typically 20 to 30% too narrow, by our tests."], "caution": "Some of these results are doubtful; see the notes after them.", "structure": {"cell": {"a": 16.526, "b": 8.346, "c": 8.429}, "sites": [["Ba", "4a", 0, 0, 0], ["Ba", "16g", 0.1471, 0.1686, 0.3359], ["P", "8d", 0.1975, 0, 0], ["P", "8f", 0, 0.0977, 0.5961]], "relaxed_in": "r²SCAN+rVV10", "starting_structure": "a calculated one from the Materials Project"}, "values": {"net_doping_per_cm3": [1e+18, 1e+19, 1e+20, 1e+21], "seebeck_coefficient_microvolt_per_K": {"300 K": [524, 328, 157, 59], "600 K": [640, 443, 253, 91], "900 K": [578, 496, 302, 119]}, "seebeck_coefficient_with_scattering_by_density_of_states_microvolt_per_K": {"300 K": [452, 258, 92, 15], "600 K": [555, 358, 170, 30], "900 K": [575, 420, 226, 56]}, "seebeck_coefficient_by_axis_microvolt_per_K": {"a": {"300 K": [null, null, null, null], "600 K": [null, null, null, null], "900 K": [null, null, null, null]}, "b": {"300 K": [526, 331, 163, 69], "600 K": [654, 457, 268, 102], "900 K": [557, 508, 315, 127]}, "c": {"300 K": [526, 331, 157, 49], "600 K": [633, 435, 244, 78], "900 K": [594, 485, 291, 105]}}, "conductivity_over_relaxation_time_1e18_per_ohm_m_s": {"300 K": [0.031, 0.31, 2.8, 22], "600 K": [0.025, 0.25, 2.4, 18], "900 K": [0.024, 0.19, 1.8, 14]}, "conductivity_over_relaxation_time_by_axis_1e18_per_ohm_m_s": {"a": {"300 K": [null, null, null, null], "600 K": [null, null, null, null], "900 K": [null, null, null, null]}, "b": {"300 K": [0.031, 0.31, 2.8, 26], "600 K": [0.026, 0.26, 2.5, 22], "900 K": [0.028, 0.21, 2.1, 17]}, "c": {"300 K": [0.059, 0.58, 5.5, 37], "600 K": [0.046, 0.46, 4.3, 30], "900 K": [0.042, 0.33, 3.2, 23]}}, "undoped_seebeck_coefficient_microvolt_per_K": {"600 K": 470, "900 K": 293}, "undoped_seebeck_coefficient_with_scattering_by_density_of_states_microvolt_per_K": {"600 K": 870, "900 K": 525}, "undoped_seebeck_coefficient_by_axis_microvolt_per_K": {"a": {"600 K": null, "900 K": null}, "b": {"600 K": 290, "900 K": 196}, "c": {"600 K": 624, "900 K": 379}}, "undoped_conductivity_over_relaxation_time_1e18_per_ohm_m_s": {"600 K": 0.00021, "900 K": 0.013}, "undoped_conductivity_over_relaxation_time_by_axis_1e18_per_ohm_m_s": {"a": {"600 K": null, "900 K": null}, "b": {"600 K": 0.00026, "900 K": 0.016}, "c": {"600 K": 0.00036, "900 K": 0.021}}, "undoped_carriers_of_each_sign_per_cm3": {"600 K": 6300000000000000.0, "900 K": 4.9e+17}, "fermi_level_below_the_valence_band_top_eV": {"300 K": [-0.09, -0.03, 0.05, 0.2], "600 K": [-0.25, -0.13, 0.0, 0.17], "900 K": [-0.43, -0.26, -0.08, 0.14]}, "conductivity_mass_in_electron_masses": {"300 K": [0.91, 0.91, 0.99, 1.3], "600 K": [1.1, 1.1, 1.2, 1.6], "900 K": [1.5, 1.5, 1.6, 2.0]}, "seebeck_mass_in_electron_masses": {"300 K": [1.3, 1.3, 1.4, 2.0], "600 K": [1.6, 1.6, 1.6, 1.6], "900 K": [1.6, 1.6, 1.6, 1.5]}, "highest_power_factor_over_relaxation_time_1e10_W_per_m_K2_s": {"300 K": 9.6, "600 K": 20, "900 K": 24}, "doping_at_that_power_factor_per_cm3": {"300 K": 6e+20, "600 K": 4e+20, "900 K": 4e+20}, "seebeck_coefficient_at_that_power_factor_microvolt_per_K": {"300 K": 85, "600 K": 154, "900 K": 181}, "with_a_coefficient_of_at_least_100_microvolt_per_K": {"highest_power_factor_over_relaxation_time_1e10_W_per_m_K2_s": {"300 K": 8.6}, "doping_at_that_power_factor_per_cm3": {"300 K": 3e+20}, "seebeck_coefficient_at_that_power_factor_microvolt_per_K": {"300 K": 101}}, "gap_of_these_bands_eV": 1.14}, "ground_state": {"method": "r²SCAN+rVV10", "program": "dft", "energy_above_hull_meV_per_atom": 0, "magnetic_order": "none"}, "notes_on_the_results": {"notes": ["The undoped crystal's own electrons and holes change the coefficient by 10 μV/K or more up to 10¹⁸ per cm³ at 900 K, and the second set's often at heavier doping and lower temperature too. Those values hang on the gap, and on giving electrons and holes the same relaxation time. r²SCAN usually makes a gap too narrow. HSE06 gives these bands a gap of 1.52 eV.", "The bands have a gap of 1.14 eV, against a gap of 1.15 eV without spin–orbit coupling.", "Within 0.3 eV of their top, the valence bands have maxima at Γ (one valley) and at the zone-boundary point k = (0.5, 0.5, 0.5) (one valley, shared by 2 bands, 0.14 eV lower). Here k is in the reciprocal axes of the conventional cell. Valleys with a barrier of under 15 meV between them count as one. Where two bands cross, the interpolation can make the crossing look like a valley.", "The sums count the calculated bands' states within 1.2 eV of the band edges, with BoltzTraP2's limit on the Fermi function's argument (fd._FD_XMAX) set to 60. For the second set, our script finds the mean squared velocity at each energy in bins of 0.005 meV, on up to eight randomly shifted k-meshes.", "BoltzTraP2 interpolated the bands from 548 k-points that symmetry leaves distinct, and misses further points near the edges by about 2 meV. The crystal's lattice planes lie up to 8.4 Å apart, so each k-point near a band edge was put on a line of 12 across the zone, at right angles to those planes. As a check, the sums were repeated with lines of half as many, and with a Fourier series that is smoother from one line to the next, each time with other random shifts. That changes the given tables of Seebeck coefficients and conductivities by 5% or less, with a coefficient's size taken as at least 86 μV/K and at most 500. Any that it changes by over 5%, or doesn't give, is null, as is an axis's coefficient wherever its conductivity is. So is any mass or power factor that rests on one, or itself changes by over 10%, or whose best doping isn't settled.", "The undoped values hang on the gap, and the coefficient above all on the assumption that electrons and holes have the same relaxation time. At 600 K they hold only for a perfect crystal, since a real one's defects can outnumber so few carriers. At 300 K so few carriers cross the gap that they aren't given.", "The values without an axis are for grains of all orientations side by side. It can conduct under 5% as well along a as it does at best, so the coefficient there is of little use, and a few carriers of the other sign can set it.", "The highest power factor is sought among the dopings of 10¹⁷ to 10²¹ per cm³ that give the coefficient the carriers' own sign, and leave the Fermi level within 0.5 eV of the gap. At 300 K its coefficient is under 100 μV/K in size, so the carriers' own conduction of heat would leave a poor thermoelectric."]}, "run_times": {"this_property": ["r²SCAN single point (18 atoms, 3×3×3 k-mesh): 12 s on 4 vCPUs (AMD EPYC).", "r²SCAN single point (18 atoms, 90 k-points): 14 s on 16 vCPUs (AMD EPYC).", "r²SCAN single point with band energies, 2 runs (18 atoms, 3×3×3 k-mesh): 9 s (bands at 47 k-points) and 15 s (bands at 37 k-points) on 16 vCPUs (AMD EPYC).", "r²SCAN single point with band energies (18 atoms, 3×3×3 k-mesh, bands at 15 k-points): 23 s on 4 vCPUs (AMD EPYC).", "r²SCAN+SOC single point with band energies, 5 runs (18 atoms, 3×3×3 k-mesh): from 37 s (bands at 24 k-points) to 2.6 min (bands at 177 k-points) on 16 vCPUs, summing to 9.1 min.", "BoltzTraP2, band interpolation and Boltzmann transport, 3 runs (18 atoms, 22 bands): from 11 s to 15 s (both of those: 548 irreducible k-points) on 4 vCPUs (AMD EPYC), summing to 39 s.", "BoltzTraP2, band interpolation and search for valleys (18 atoms, 22 bands, 201 irreducible k-points): 3 s on 4 vCPUs (AMD EPYC).", "Together these used 2.7 vCPU-hours."]}}